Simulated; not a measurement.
{"formula": "Cr2Ge2O7", "space_group": "C2/m", "property": "relaxed structure and formation energy", "method": {"name": "r²SCAN+U (U = 1 eV on Cr)", "program": "dft", "known_error": "On oxides and halides with a U in our tests, it missed measured formation enthalpies by 0.03 eV per atom and volumes by 1% on average. Its competing phases and elements may have used any of our builds. Put on one zero, their energies agreed within 0.13 meV per atom in nine of ten, but about one magnetic run in fifty ended in another state."}, "notes": ["A learned potential took the relaxation's first steps, and DFT finished it. No distortion of lower symmetry was looked for, except any that an order of spins or orbitals brings, so the crystal may be unstable against one.", "The hull is built from a list of measured and predicted phases of these elements, in the same method. Most of those were relaxed by a learned potential and then loosely by DFT, which in a few left the potential's cell as it was.", "The energies of the metals with a U, and of O₂, F₂ and Cl₂, each have a shift that is fitted to measured formation enthalpies.", "A label such as O1 counts that element's sites, in the structure's order.", "The formation energy is relative to Cr's fitted energy, diamond Ge and O₂'s fitted energy.", "Our list of phases has no other structure of this formula, so none was compared.", "Its gap is called direct or indirect in the zone of the magnetic cell, which is twice as large as the crystal's primitive cell and folds its bands.", "In our tests on oxides, the gap in r²SCAN with a U missed measured ones by 0.5 eV on average, and was about as often too wide as too narrow.", "r²SCAN+U can choose the wrong magnetic order, or give one to a crystal that really has none."], "values": {"formation_energy_eV_per_atom": -2.014, "energy_above_hull_meV_per_atom": 111, "band_gap_eV": 2.77, "gap_is_direct": false, "least_direct_gap_eV": 2.85, "density_g_per_cm3": 4.78, "volume_Å3_per_atom": 11.4, "magnetic_order": "antiferromagnetic", "kind_of_order_is_decided_in_this_method": true, "net_moment_μB_per_formula_unit": 0.0, "dimensions_of_bonding": 3, "is_polar": false, "nearest_neighbours_Å": {"Ge–O": 1.69, "Cr–O": 2.0}, "neighbours": {"Cr": "6 O (2 at 2.00, 2 at 2.02 and 2 at 2.05 Å)", "Ge": "5 O (4 at 1.69 to 1.80 and 1 at 2.23 Å)", "O1": "2 Ge at 1.69 Å (180° apart)", "O2": "2 Ge at 1.80 and 2.23 Å and 2 Cr at 2.05 Å", "O3": "1 Ge at 1.76 Å and 2 Cr at 2.00 and 2.02 Å"}, "shortest_distances_of_other_pairs_Å": {"Ge–Ge": 3.06, "Cr–Ge": 3.11, "Cr–Cr": 3.18}, "lowest_mixture_of_other_formulas": [{"formula": "GeO2", "space_group": "P4_2/mnm", "share_of_atoms": 0.545, "formation_energy_eV_per_atom": -1.917, "structure_is_from": "the Materials Project"}, {"formula": "Cr2O3", "space_group": "R-3c", "share_of_atoms": 0.455, "formation_energy_eV_per_atom": -2.375, "structure_is_from": "the Materials Project"}], "energy_above_that_mixture_meV_per_atom": 111}, "structure": {"cell": {"a": 6.117, "b": 8.573, "c": 4.868, "beta": 100.62}, "sites": [["Cr", "4g", 0, 0.3144, 0], ["Ge", "4i", 0.2485, 0, 0.3932], ["O", "2c", 0, 0, 0.5], ["O", "4i", 0.4208, 0, 0.7359], ["O", "8j", 0.2389, 0.1747, 0.2016]], "relaxed_in": "r²SCAN+U (U = 1 eV on Cr)", "before_relaxation": {"source": "a calculated one from the Alexandria database", "space_group": "C2/m", "cell": {"a": 6.202, "b": 8.731, "c": 4.932, "beta": 100.66}, "sites": [["Cr", "4g", 0, 0.3147, 0], ["Ge", "4i", 0.2471, 0, 0.3923], ["O", "2c", 0, 0, 0.5], ["O", "4i", 0.4209, 0, 0.7349], ["O", "8j", 0.2385, 0.174, 0.2019]]}}, "notes_on_the_results": {"notes": ["Through its 6 O, Cr shares edges with 3 Cr and 2 Ge, and corners with 4 Ge. Through its 5 O, Ge shares edges with 2 Cr and 1 Ge, and corners with 4 Cr and 1 Ge (Ge–O–Ge 180°).", "Occupations of the d shells' natural orbitals, out of 1 for each spin, with U = 1 eV on Cr: Cr, majority 0.98 × 3, 0.30, 0.27 and minority 0.22, 0.21, 0.09 × 2, 0.07."]}, "run_times": {"relaxation_and_ground_state": ["The learned potential PET-OMat, first guess at the structure, which DFT may not use (11 atoms): 9 s on 4 vCPUs (AMD EPYC).", "r²SCAN+U single point, 14 runs: from 6 s (11 atoms, 48 k-points, spin-polarised, light settings) to 14 s (22 atoms, 24 k-points, spin-polarised, light settings) on 4 vCPUs (AMD EPYC), summing to 2.3 min.", "r²SCAN+U single point, 5 runs (spin-polarised): from 5 s (22 atoms, 32 k-points, light settings) to 15 s (22 atoms, 180 k-points) on 16 vCPUs (AMD EPYC), summing to 54 s.", "r²SCAN+U relaxation, 2 runs (spin-polarised): 12 s (11 atoms, 80 k-points, 6 steps) and 26 s (22 atoms, 180 k-points, 4 steps) on 16 vCPUs (AMD EPYC).", "r²SCAN+U single point with band energies, 2 runs (22 atoms, 180 k-points, spin-polarised): 18 s (bands at 30 k-points) and 25 s (bands at 88 k-points) on 16 vCPUs (AMD EPYC).", "Together these used 46 vCPU-minutes."]}}